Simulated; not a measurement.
{"formula": "SrTiO3", "space_group": "Pm-3m", "property": "the optical frequencies, with the atoms that move in each", "method": {"name": "lattice dynamics at Γ, starting from the crystal as relaxed in r²SCAN+D3", "program": "our DFT code", "run_in": "r²SCAN+D3", "as_run": ["Our DFT code calculated the vibrations at Γ by perturbation theory in r²SCAN+D3, for the relaxed crystal."], "in_general": "The harmonic frequencies at the zone centre of the primitive cell are calculated in the ground state's own method and magnetic order, for a metal or an insulator. They leave out the longitudinal shift, anharmonicity and the rest of the zone, so they can't show that a crystal is stable. Against 15 or more crystals' measurements, r²SCAN's and HSE06's highest frequency was typically 2 or 3% off, more if soft. Our DFT code gives the force constants, or VASP the forces on displaced atoms, from which our own scripts take them. The scripts impose the crystal's symmetry and the acoustic sum rule, and find the modes.", "caveats": ["An imaginary frequency means that in r²SCAN+D3 the crystal would distort along that vibration."]}, "notes": ["Our DFT code calculated the vibrations at Γ by perturbation theory in r²SCAN+D3, for the relaxed crystal."], "caution": "Some of these results are doubtful; see the notes after them.", "structure": {"cell": {"a": 3.895}, "sites": [["Sr", "1a", 0, 0, 0], ["Ti", "1b", 0.5, 0.5, 0.5], ["O", "3c", 0, 0.5, 0.5]], "relaxed_in": "r²SCAN+D3", "starting_structure": "a measured one from the Crystallography Open Database"}, "values": {"lowest_optical_vibration_at_Γ_in_cm⁻¹": -51, "highest_vibration_at_Γ_without_the_longitudinal_shift_in_cm⁻¹": 545}, "notes_on_the_results": {"notes": ["Optical vibrations at Γ in cm⁻¹, each with the element that has the largest share of its kinetic energy: 51i (×3, 69% O), 166 (×3, 48% Ti), 250 (×3, 100% O), 545 (×3, 100% O). In a polar crystal these are the transverse frequencies.", "An imaginary frequency means that in r²SCAN+D3 the crystal would distort along that vibration. Moving the atoms along the vibration at 51i cm⁻¹ would lower the space group to P4mm, R3m or Amm2, or further, depending on how its components are combined.", "With an imaginary vibration, no element's frequency in step with its copies is given, nor the root mean square of all."]}, "run_times": {"this_calculation": ["Our DFT code, r²SCAN+D3 DFPT Γ-point phonons with their ground state (5 atoms, 256 k-points): 46 s on 4 vCPUs (Intel Xeon)."]}}